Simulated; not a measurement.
{"formula": "Sr2YRh4Sb3", "space_group": "P-4m2", "property": "relaxed structure and formation energy", "method": {"name": "r²SCAN", "program": "dft", "known_error": "On compounds other than oxides and halides in our tests, it missed measured formation enthalpies by 0.06 eV per atom and volumes by 1.6% on average. Its competing phases and elements may have used any of our builds. Put on one zero, their energies agreed within 0.13 meV per atom in nine of ten, but about one magnetic run in fifty ended in another state."}, "notes": ["A learned potential took the relaxation's first steps, and DFT finished it. No distortion of lower symmetry was looked for, except any that an order of spins or orbitals brings, so the crystal may be unstable against one.", "The values with spin–orbit coupling rest on a further run, with no atom moved. All the others leave it out.", "The hull is built from a list of measured and predicted phases of these elements, in the same method. Most of those were relaxed by a learned potential and then loosely by DFT, which in a few left the potential's cell as it was.", "In our tests the cohesive energies of 22 transition metals missed by 0.4 eV per atom on average, and a compound carries its elements' errors in proportion.", "The states at the Fermi level are averaged over about 0.1 eV.", "A label such as Rh1 counts that element's sites, in the structure's order.", "Our list of phases has no other structure of this formula, so none was compared."], "values": {"formation_energy_eV_per_atom": -0.858, "energy_above_hull_meV_per_atom": 18, "cohesive_energy_eV_per_atom": 4.57, "band_gap_eV": 0.0, "states_at_fermi_level_per_eV_per_atom": 0.49, "unenhanced_sommerfeld_coefficient_mJ_per_K2_per_mol_of_atoms": 1.15, "density_g_per_cm3": 7.69, "volume_Å3_per_atom": 22.48, "magnetic_order": "none", "formation_energy_with_spin_orbit_eV_per_atom": -0.853, "band_gap_with_spin_orbit_eV": 0.0, "states_at_fermi_level_with_spin_orbit_per_eV_per_atom": 0.48, "dimensions_of_bonding": 3, "is_polar": false, "nearest_neighbours_Å": {"Rh–Sb": 2.59, "Y–Rh": 2.76, "Sr–Sb": 3.38}, "neighbours": {"Sr": "6 Sb (4 at 3.38 and 2 at 3.73 Å), 8 Rh (4 at 3.43 and 4 at 3.48 Å) and 2 Y at 3.73 Å [1 more Sb at 4.11 Å]", "Y": "4 Rh at 2.76 Å, 4 Sb at 3.15 Å and 4 Sr at 3.73 Å [distorted cuboctahedron]", "Rh1 and Rh2": "4 Sb at 2.65 Å, 4 Rh at 3.15 Å and 4 Sr at 3.48 Å", "Rh3": "3 Sb (1 at 2.59 and 2 at 2.76 Å), 2 Y at 2.76 Å and 4 Sr at 3.43 Å", "Sb1": "4 Rh at 2.76 Å, 4 Y at 3.15 Å and 4 Sr at 3.73 Å [distorted cuboctahedron]", "Sb2": "5 Rh (1 at 2.59 and 4 at 2.65 Å) and 4 Sr at 3.38 Å"}, "lowest_mixture_of_other_formulas": [{"formula": "SrRhSb", "space_group": "P2_1/c", "share_of_atoms": 0.557, "formation_energy_eV_per_atom": -0.875, "structure_is_from": "Alexandria"}, {"formula": "Y4Rh7Sb6", "space_group": "Im-3m", "share_of_atoms": 0.243, "formation_energy_eV_per_atom": -0.958, "structure_is_from": "OQMD"}, {"formula": "YRh2", "space_group": "Fd-3m", "share_of_atoms": 0.129, "formation_energy_eV_per_atom": -0.774, "structure_is_from": "the Materials Project"}, {"formula": "SrRh2Sb2", "space_group": "P4/nmm", "share_of_atoms": 0.071, "formation_energy_eV_per_atom": -0.785, "structure_is_from": "OQMD"}], "energy_above_that_mixture_meV_per_atom": 18}, "structure": {"cell": {"a": 4.454, "c": 11.329}, "sites": [["Sr", "2g", 0, 0.5, 0.2639], ["Y", "1a", 0, 0, 0], ["Rh", "1c", 0.5, 0.5, 0.5], ["Rh", "1d", 0, 0, 0.5], ["Rh", "2g", 0, 0.5, 0.8559], ["Sb", "1b", 0.5, 0.5, 0], ["Sb", "2g", 0, 0.5, 0.6269]], "relaxed_in": "r²SCAN", "before_relaxation": {"source": "a calculated one from the Alexandria database", "space_group": "P-4m2", "cell": {"a": 4.462, "c": 11.504}, "sites": [["Sr", "2g", 0, 0.5, 0.263], ["Y", "1a", 0, 0, 0], ["Rh", "1c", 0.5, 0.5, 0.5], ["Rh", "1d", 0, 0, 0.5], ["Rh", "2g", 0, 0.5, 0.8547], ["Sb", "1b", 0.5, 0.5, 0], ["Sb", "2g", 0, 0.5, 0.6273]]}}, "notes_on_the_results": {"notes": ["The formation energy is relative to fcc Sr (ferromagnetic in r²SCAN, unlike the real metal; the moments lower that metal by about 8 meV per Sr atom), hcp Y (ferromagnetic in r²SCAN, unlike the real metal; the moments lower that metal by about 40 meV per Y atom), fcc Rh and rhombohedral Sb.", "No lower state came from starting with parallel or opposed spins. The first, coarse run had moments, which died in the relaxation."]}, "run_times": {"relaxation_and_ground_state": ["The learned potential PET-MAD, first guess at the structure, which DFT may not use (10 atoms): 13 s on 4 vCPUs (AMD EPYC).", "r²SCAN single point, 8 runs: from 16 s (10 atoms, 144 k-points, light settings) to 1.9 min (20 atoms, 72 k-points, spin-polarised, light settings) on 4 vCPUs (AMD EPYC), summing to 4.8 min.", "r²SCAN single point, 2 runs (20 atoms, 72 k-points, spin-polarised, light settings): 29 to 43 s each on 16 vCPUs (AMD EPYC).", "r²SCAN relaxation, 2 runs (10 atoms, 196 k-points, spin-polarised, 5 steps): 23 to 28 s each on 16 vCPUs (AMD EPYC).", "r²SCAN single point with band energies (10 atoms, 196 k-points, bands at 121 k-points): 16 s on 16 vCPUs (AMD EPYC).", "r²SCAN single point with density of states (10 atoms, 147 k-points, 1,176-point k-mesh for the density of states): 14 s on 16 vCPUs (AMD EPYC).", "r²SCAN+SOC single point with density of states (10 atoms, 147 k-points, 1,176-point k-mesh for the density of states): 35 s on 16 vCPUs (AMD EPYC).", "Together these used 70 vCPU-minutes."]}}